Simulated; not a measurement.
{"formula": "HoTe2O5Cl", "space_group": "P-1", "property": "band gap", "method": {"name": "HSE06, without phonons or spin–orbit coupling, but for the values that name the coupling", "program": "our DFT code", "known_error": "In our tests on six semiconductors with 4f electrons in the core, HSE06's gap was narrower than the measured one, mostly an edge of absorption, by 0.35 eV on average and by up to 0.6."}, "notes": ["Real 4f levels can lie within the gap, and absorb light below it.", "Coordinates of k are in the reciprocal axes of the conventional cell.", "The remaining notes are on the crystal's structure and ground state.", "Ho is calculated as trivalent, with its 4f electrons held in the core, so their moment and levels are left out. Its PAW file is pslibrary's, regenerated with an added f projector that was set by agreement with VASP.", "The ground state's values with spin–orbit coupling are our DFT code's without it, plus the changes that VASP finds in r²SCAN, since our DFT code can't add it with our PAW files that hold 4f electrons in the core."], "structure": {"cell": {"a": 7.557, "b": 7.885, "c": 10.084, "alpha": 100.74, "beta": 98.82, "gamma": 91.75}, "sites": [["Ho", "2i", 0.2393, 0.4894, 0.4512], ["Ho", "2i", 0.2541, 0.0065, 0.5189], ["Te", "2i", 0.0055, 0.079, 0.2333], ["Te", "2i", 0.1674, 0.3767, 0.765], ["Te", "2i", 0.3797, 0.7905, 0.2325], ["Te", "2i", 0.4448, 0.7556, 0.762], ["Cl", "2i", 0.173, 0.4247, 0.1539], ["Cl", "2i", 0.3327, 0.1027, 0.9203], ["O", "2i", 0.0321, 0.0756, 0.6449], ["O", "2i", 0.057, 0.4551, 0.6111], ["O", "2i", 0.1685, 0.2039, 0.383], ["O", "2i", 0.1745, 0.9139, 0.1599], ["O", "2i", 0.224, 0.7998, 0.656], ["O", "2i", 0.2865, 0.7422, 0.3854], ["O", "2i", 0.3225, 0.5865, 0.844], ["O", "2i", 0.342, 0.2774, 0.659], ["O", "2i", 0.4712, 0.0061, 0.3535], ["O", "2i", 0.4907, 0.5978, 0.611]], "relaxed_in": "r²SCAN+rVV10", "starting_structure": "a measured one from the Crystallography Open Database"}, "values": {"band_gap_eV": 4.0, "gap_type": "direct", "valence_top_at": "zone-boundary point k = (0, 0, 0.5)", "conduction_bottom_at": "zone-boundary point k = (0, 0, 0.5)", "least_direct_gap_eV": 4.0, "band_gap_with_spin_orbit_eV": 3.95, "least_direct_gap_with_spin_orbit_eV": 3.95}, "ground_state": {"method": "r²SCAN+rVV10", "program": "our DFT code", "energy_above_hull_meV_per_atom": 0, "band_gap_eV": 3.26, "band_gap_with_spin_orbit_eV": 3.21, "magnetic_order_without_4f_moments": "none"}, "notes_on_the_results": {"notes": ["The gap with spin–orbit coupling is HSE06's, less the 0.05 eV that the coupling takes from the gap in VASP's r²SCAN on this structure. That is only an estimate. The least direct gap with it is estimated in the same way. The coupling can't be added in our DFT code, since our PAW files with 4f electrons in the core are only scalar-relativistic."]}, "run_times": {"this_property": ["Our DFT code, HSE06 single point with band energies (36 atoms, 12 k-points, bands at 4 k-points): 8.1 min on 16 vCPUs (AMD EPYC)."]}}